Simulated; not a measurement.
{"formula": "Ba2ZnNpS5", "space_group": "Cmc2_1", "property": "band gap", "method": {"name": "HSE06, without phonons or spin–orbit coupling", "program": "dft", "known_error": "We have no test on such magnets, and in our tests on four magnetic dioxides of actinides HSE06 missed the measured gap by 0.3 eV on average."}, "notes": ["Whether the gap is direct is judged in the zone of the magnetic cell, which is twice as large as the crystal's primitive cell and folds its bands.", "Spin–orbit coupling, which is left out, splits a partly filled f shell, and may change this gap markedly.", "The remaining notes are on the crystal's structure and ground state.", "A partly filled 5f shell has several states in r²SCAN, and a calculation can end in one that is up to 0.1 eV per atom above the lowest, with another gap and another ranking of the magnetic orders.", "The ground state's moments on neptunium are the spins alone, without the orbital moments that spin–orbit coupling brings. The real moments on neptunium, and their order, may be quite different, or they may vanish.", "r²SCAN puts the filled 5f levels of neptunium too high and the empty ones too low, so the real gap may be much wider than r²SCAN's.", "r²SCAN+rVV10 can choose the wrong magnetic order, or give one to a crystal that really has none."], "caution": "Some of these results are doubtful; see the notes after them.", "structure": {"cell": {"a": 4.111, "b": 17.76, "c": 12.772}, "sites": [["Ba", "4a", 0, 0.112, 0], ["Ba", "4a", 0, 0.1248, 0.365], ["Zn", "4a", 0, 0.446, 0.2547], ["Np", "4a", 0, 0.2004, 0.6689], ["S", "4a", 0, 0.0482, 0.659], ["S", "4a", 0, 0.294, 0.0295], ["S", "4a", 0, 0.3111, 0.312], ["S", "4a", 0, 0.3473, 0.6799], ["S", "4a", 0, 0.5021, 0.4128]], "relaxed_in": "r²SCAN+rVV10", "starting_structure": "a calculated one from the Alexandria database"}, "values": {"band_gap_eV": 2.33, "gap_type": "indirect", "least_direct_gap_eV": 2.47, "band_gap_with_spin_orbit_eV": null}, "ground_state": {"method": "r²SCAN+rVV10", "program": "dft", "energy_above_hull_meV_per_atom": 3, "band_gap_eV": 1.19, "band_gap_with_spin_orbit_eV": 1.07, "magnetic_order": "antiferromagnetic", "kind_of_order_is_decided_in_this_method": false}, "notes_on_the_results": {"notes": ["HSE06's state is the lower of two that were found with the d or f orbitals filled differently, by 16 meV per atom.", "HSE06 with spin–orbit coupling isn't set up here for magnets. The change that the coupling makes in r²SCAN+rVV10 would leave a gap of 2.21 eV, but what it does to this partly filled shell there needn't hold in HSE06.", "The remaining notes are on the crystal's structure and ground state.", "The magnetic order is undecided, since the lowest states are too close to rank with confidence.", "The ground state's band edges weren't searched for again with spin–orbit coupling, so its gap with that may be too wide."]}, "run_times": {"this_property": ["HSE06 single point with band energies, 2 runs (36 atoms, 6 k-points, bands at 7 k-points, spin-polarised): 19 to 26 min each on 32 vCPUs.", "PBEsol+U single point (36 atoms, 4 k-points, spin-polarised): 4.3 min on 16 vCPUs (Intel Xeon).", "PBEsol+U single point (36 atoms, 4 k-points, spin-polarised): 99 s on 4 vCPUs (Intel Xeon).", "PBEsol+U search for the lowest filling of the orbitals (36 atoms, 4 k-points, spin-polarised, light settings): 4.1 min on 16 vCPUs (AMD EPYC).", "Together these used 26 vCPU-hours."]}}